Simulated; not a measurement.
{"formula": "Ba3Ta2Se9", "space_group": "P2_1/c", "property": "relaxed structure and ground state", "method": {"name": "r²SCAN+D4", "program": "dft", "in_general": "The crystal is relaxed with density functional theory in a plane-wave PAW code, using r²SCAN+D4, with spin. That is r²SCAN, a meta-GGA functional, with the D4 correction for dispersion forces. DFT starts from a learned potential's guess (PET-MAD or PET-OMat) where that lies near the starting structure, and from the starting structure too where the guess goes far. A few collinear magnetic orders are tried wherever a moment survives, and the relaxation keeps the starting symmetry unless such an order lowers it. All this is at 0 K, for perfectly ordered crystals, without zero-point energy, spin–orbit coupling or a Hubbard U. D4 adds an attraction between pairs of atoms, whose strength goes by their elements, their numbers of neighbours and their estimated charges, and a term for triples. For many elements the pairs' strength can change abruptly with the number of neighbours, which put steps of up to 40 meV per atom in the energies of their measured crystals as we scaled the cells. Such steps turned up with Be, Na, Mg, K, Ca, Cr, Mn, Fe, Co, Ni, Rb, Sr, Tc, Ru, Pd, In, Sn, Cs, Ba, Eu, Re, Os, Tl and Pb, though seldom with some of them. Smaller ones, of up to about 7 meV per atom, also turned up with some of the other elements, most often Mo and W."}, "notes": ["The dispersion term of r²SCAN+D4 can change abruptly with an atom's number of neighbours. As we scaled measured crystals' cells, this put steps of up to 10 meV per atom in the energies of some with Ba. We didn't check this crystal or its elements' references for such a step. One could make its cell and energy wrong."], "structure": {"cell": {"a": 7.39, "b": 12.464, "c": 17.665, "beta": 97.3}, "sites": [["Ba", "4e", 0.2372, 0.0886, 0.0846], ["Ba", "4e", 0.2478, 0.0597, 0.4171], ["Ba", "4e", 0.2538, 0.7495, 0.7469], ["Ta", "4e", 0.2148, 0.0638, 0.8507], ["Ta", "4e", 0.2746, 0.0682, 0.653], ["Se", "4e", -0.0037, 0.0235, 0.2503], ["Se", "4e", 0.0113, 0.6495, 0.5812], ["Se", "4e", 0.0066, 0.1926, 0.6182], ["Se", "4e", 0.1942, 0.5836, 0.0712], ["Se", "4e", 0.2416, 0.2302, 0.7545], ["Se", "4e", 0.3206, 0.5761, 0.4377], ["Se", "4e", 0.4563, 0.2126, 0.8788], ["Se", "4e", 0.4969, 0.5111, 0.2561], ["Se", "4e", 0.4854, 0.1616, 0.5811]], "relaxed_in": "r²SCAN+D4", "starting_structure": "a measured one from the Crystallography Open Database", "before_relaxation": {"space_group": "P2_1/c", "cell": {"a": 7.358, "b": 12.374, "c": 17.593, "beta": 97.36}, "sites": [["Ba", "4e", 0.2377, 0.0887, 0.084], ["Ba", "4e", 0.2449, 0.0703, 0.4203], ["Ba", "4e", 0.246, 0.7416, 0.7472], ["Ta", "4e", 0.2196, 0.0565, 0.8505], ["Ta", "4e", 0.2747, 0.0656, 0.6539], ["Se", "4e", 0.0017, 0.025, 0.2511], ["Se", "4e", 0.0022, 0.6521, 0.582], ["Se", "4e", 0.0106, 0.1902, 0.6153], ["Se", "4e", 0.2022, 0.5868, 0.0711], ["Se", "4e", 0.256, 0.2295, 0.7588], ["Se", "4e", 0.3127, 0.5838, 0.4398], ["Se", "4e", 0.4675, 0.2045, 0.8821], ["Se", "4e", 0.4916, 0.5177, 0.2596], ["Se", "4e", 0.4952, 0.1578, 0.585]]}}, "values": {"volume_Å3_per_atom": 28.82, "density_g_per_cm3": 6.11, "formation_energy_eV_per_atom": -1.512, "band_gap_eV": 1.56, "least_direct_gap_eV": 1.56, "magnetic_order": "none"}, "measured": ["Measured at an unlisted temperature: a = 7.358 Å, b = 12.374 Å, c = 17.593 Å and β = 97.36° (Chung and Lee, Inorganic Chemistry, 2013; COD 4337480). The relaxed volume is 1.6% larger. In the measured cell, the relaxed fractional coordinates put every atom within 0.15 Å of its measured place. One Se atom's nearest Se in the measured crystal lies at 2.95 Å, and in the relaxed one those two lie 2.82 Å apart. Either the calculation or the measurement may be at fault, since published coordinates are often much less sure than the cell."], "notes_on_the_results": {"notes": ["Relaxed Ba₃Ta₂Se₉: space group P2_1/c, 56 atoms in the primitive cell, 28.82 Å³ per atom, 6.11 g/cm³", "Neighbours: Ba1 has 10 Se at 3.31 to 4.09 Å [2 more Se at 4.39 to 4.44 Å]. Ba2 has 11 Se at 3.31 to 4.11 Å [1 more Se at 4.49 Å]. Ba3 has 12 Se at 3.31 to 3.99 Å [distorted BaSe₁₂ anticuboctahedron]. Ta1 and Ta2 have 6 Se at 2.39 to 3.02 Å [TaSe₆ octahedron, uneven bonds, angles 58 to 106°]. Se1 and Se8 have 2 Ta (1 at 2.47 to 2.50 and 1 at 2.98 to 3.02 Å) and 4 Ba at 3.31 to 3.90 Å. Se2 has 1 Ta at 2.43 Å and 4 Ba (3 at 3.34 to 3.46 and 1 at 4.10 Å). Se3 has 1 Ta at 2.53 Å, 1 Se at 2.82 Å (Ta–Se–Se 61°) and 3 Ba (1 at 3.31, 1 at 3.32 and 1 at 3.68 Å). Se4 has 1 Ta at 2.41 Å and 4 Ba at 3.31 to 4.11 Å. Se5 has 2 Se at 2.55 and 2.82 Å, 2 Ta at 2.70 and 2.73 Å and 4 Ba at 3.67 to 3.88 Å. Se6 has 1 Ta at 2.39 Å and 4 Ba (2 at 3.34 to 3.42 and 2 at 3.99 to 4.09 Å). Se7 has 1 Se at 2.55 Å, 1 Ta at 2.58 Å (Se–Se–Ta 64°) and 2 Ba at 3.31 and 3.34 Å. Se9 has 1 Ta at 2.43 Å and 4 Ba at 3.39 to 3.62 Å. The shortest Ta–Ta distance is 3.58 Å.", "DFT ends in this structure both from the starting structure and from a learned potential's guess.", "Formation energy: −1.512 eV per atom, from bcc Ba (space group Im-3m), bcc Ta (space group Im-3m) and trigonal Se (space group P3_121).", "Magnetism: no moments survive from a start with parallel spins.", "Band gap (r²SCAN+D4): 1.56 eV, direct, at Γ."]}, "run_times": {"this_calculation": ["The learned potential PET-MAD, first guess at the structure, which DFT may not use (56 atoms): 14 s on 4 vCPUs (AMD EPYC).", "r²SCAN+D4 single point, 3 runs (56 atoms): from 28 s (6 k-points, spin-polarised) to 2.7 min (30 k-points) on 16 vCPUs, summing to 3.8 min.", "r²SCAN+D4 relaxation, 2 runs (56 atoms): 32 s (4 k-points, 7 steps) and 2.7 min (6 k-points, 11 steps) on 16 vCPUs.", "r²SCAN+D4 single point with band energies, 2 runs (56 atoms, 6 k-points): 61 s (bands at 11 k-points) and 1.8 min (bands at 33 k-points) on 16 vCPUs.", "Together these used 2.6 vCPU-hours."]}}